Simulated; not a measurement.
{"formula": "Be2Ge2As3P", "space_group": "C2", "property": "surface energy and band edges", "of": {"face": "(1 1 0)", "terminations": ["Be, with As at 0.55 Å and Be at 1.17 Å beneath it as cut", "As, with Ge at 0.76 Å beneath it as cut"]}, "method": {"name": "r²SCAN on a slab", "program": "dft"}, "notes": ["The cut breaks 9.4 Be–As (2.25 to 2.26 Å) and 3.1 Ge–As (2.42 Å) bonds per nm², for the two new faces together.", "The slab's two sides differ, so its energy and stress are their means, and any pair of numbers is in the order of the terminations.", "The slab is bare and stoichiometric. A learned potential (PET-OMat) chose its cut."], "caution": "Some of these results are doubtful; see the notes after them.", "structure": {"cell": {"a": 11.984, "b": 5.35, "c": 5.342, "beta": 116.46}, "sites": [["Be", "4c", 0.1216, 0, 0.8631], ["Ge", "4c", 0.1235, 0.4864, 0.379], ["As", "2a", 0, 0.7696, 0], ["As", "4c", 0.2501, 0.2428, 0.2199], ["P", "2b", 0, 0.2189, 0.5]], "relaxed_in": "r²SCAN", "starting_structure": "a calculated one from the Open Quantum Materials Database", "slab": {"atoms": 40, "thickness_A": 23.9, "surface_cell": {"a": 5.34, "b": 6.56, "gamma": 114.0}}}, "values": {"mean_surface_energy_J_per_m2": null, "ionisation_energy_eV": null, "electron_affinity_eV": null}, "ground_state": {"method": "r²SCAN", "program": "dft", "energy_above_hull_meV_per_atom": 3, "magnetic_order": "none"}, "notes_on_the_results": {"notes": ["As cut, the slab has an electric field inside, from a polar cut or from charge that passes between its sides, and it wasn't relaxed. Another termination of this face needn't have one. Such a field tilts a slab's levels, and makes its energy depend on its thickness. So its figures are unreliable, and none is given as a value.", "The remaining notes are on the crystal's structure and ground state.", "At its size, the gap in r²SCAN is typically 20 to 40% too narrow, by our tests, and can be under half the real one."], "on_the_method": {"known_error": "None applies, since it gives no value."}}, "run_times": {"this_property": ["The learned potential PET-OMat, first guess at the structure, which DFT may not use (8 atoms): 13 s on 4 vCPUs (AMD EPYC).", "The learned potential PET-OMat, screening and relaxations of candidate slabs, 3 runs (at most 128 atoms): from 64 s (1 face) to 4.4 min (15 faces) on 16 vCPUs, summing to 6.6 min.", "r²SCAN single point, 26 runs: from 16 s (16 atoms, 126 k-points) to 6.0 min (80 atoms, 54 k-points, cell with vacuum) on 16 vCPUs (AMD EPYC), summing to 31 min.", "r²SCAN single point, 5 runs: from 25 s (8 atoms, 225 k-points) to 33 s (24 atoms, 9 k-points, cell with vacuum) on 4 vCPUs (AMD EPYC), summing to 2.4 min.", "r²SCAN relaxation in a fixed cell, 8 runs (cell with vacuum): from 24 s (24 atoms, 16 k-points, 5 steps) to 3.9 min (80 atoms, 12 k-points, 6 steps) on 16 vCPUs (AMD EPYC), summing to 10 min.", "r²SCAN single point with band energies, 4 runs (cell with vacuum): from 78 s (40 atoms, 25 k-points, bands at 20 k-points) to 3.8 min (80 atoms, 15 k-points, bands at 17 k-points) on 16 vCPUs (AMD EPYC), summing to 8.8 min.", "r²SCAN single point with band energies, 2 runs (8 atoms, bands at 1 k-point): 12 s (5×5×5 k-mesh) and 13 s (135 k-points) on 4 vCPUs (AMD EPYC).", "HSE06 single point with band energies (8 atoms, 5×5×5 k-mesh, bands at 3 k-points): 44 s on 16 vCPUs (AMD EPYC).", "HSE06 single point, 4 runs (cell with vacuum): from 7.4 min (24 atoms, 9 k-points) to 1.8 h (48 atoms, 6 k-points) on 16 vCPUs (AMD EPYC), summing to 2.5 h.", "Together these used 56 vCPU-hours.", "These runs were for 6 cuts of its faces together."]}}